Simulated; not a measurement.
{"formula": "Sc10RuAl3", "space_group": "P6_3/mmc", "property": "optical response and colour of a metal", "method": {"name": "r²SCAN", "program": "dft", "known_error": "In our tests on 21 metals, its reflectance near 633 nm missed the measured one by 4 percentage points in the median, but by 19 to 28 in copper, TiN and AuAl₂, and in an earlier test by 38 in VN."}, "notes": ["The spectrum is that of independent particles, without local fields or spin–orbit coupling. The free electrons' damping isn't calculated, but taken as 0.1 eV. The transitions between bands are smeared by 0.1 eV, and their lifetimes, which would smooth peaks and dips, are left out.", "A reflectance is a flat surface's at normal incidence, and the colour is that of its mirror reflection in daylight. They and ε are means over polarisations. The film is free-standing and has that mean ε, and the sunlight is AM1.5G. The sphere is far smaller than the wavelength, and a value for a range is a mean over photon energy.", "The lowest plasmon is taken as the first energy at which ε₁ rises through zero with an ε₂ under 2, or under 5 if that zero is sharp. The strongest peak of energy loss can lie far higher. Over 8 eV ε₁ often grazes zero, so the plasmon can be many eV wide, and another zero could have counted. Its energy hasn't been tested against measurement."], "structure": {"cell": {"a": 8.895, "c": 8.924}, "sites": [["Sc", "2a", 0, 0, 0], ["Sc", "6h", 0.5398, 0.0796, 0.25], ["Sc", "12k", 0.2076, 0.4152, 0.0576], ["Ru", "2c", "1/3", "2/3", 0.25], ["Al", "6h", 0.8868, 0.7736, 0.25]], "relaxed_in": "r²SCAN", "starting_structure": "a guess, made by putting other elements into another crystal's structure, and relaxing or resizing it with learned potentials"}, "values": {"unscreened_plasma_energy_of_free_electrons_eV": 1.59, "polarisation_of_plasmon_and_onset": "none, as they are those of the mean ε", "lowest_plasmon_eV": 13.47, "interband_onset_eV": null, "reflectance_percent": {"450 nm": 52, "550 nm": 56, "633 nm": 58, "650 nm": 57}, "permittivity_at_633_nm": {"ε1": -3.0, "ε2": 22}, "interband_ε2": {"0.5 eV": 65, "0.75 eV": 47, "1 eV": 39, "1.25 eV": 30, "1.5 eV": 27, "2 eV": 21, "3 eV": 10, "5 eV": 5.6}, "plasmonic_quality_−ε1/ε2_at_633_nm": 0.14, "colour_CIELAB": {"L*": 80, "a*": -1, "b*": 5, "C*": 5}, "sunlight_absorbed_by_an_opaque_piece_percent": 42, "daylight_through_a_10_nm_film_percent": 25, "width_of_hyperbolic_range_eV": 0.0, "absorption_of_a_small_sphere_in_water_um2_per_um3": {"400 to 700 nm": 19, "700 to 1350 nm": 5.0}, "mean_interband_ε2_from_800_to_2500_nm": 39}, "ground_state": {"method": "r²SCAN", "program": "dft", "energy_above_hull_meV_per_atom": 6, "magnetic_order": "none"}, "notes_on_the_results": {"notes": ["The mean ε₁ first rises through zero at 1.25 eV, but with an ε₂ of 30 that is too damped to count as a plasmon. The lowest zero that is sharp, or has little loss, is the plasmon at 13.47 eV.", "Up to 8 eV, the mean ε₂ of the transitions between bands has a local peak of 7.0 at 5.8 eV. It is already over 1 at 0.3 eV, the lowest energy that is looked at, so no onset is given. A clear window, in which it stays under 1 just above the plasmon, is looked for only where the plasmon lies under 5 eV.", "The absorption of a small sphere of it in water has no strong, clear peak between 0.5 and 5 eV, but rises to 79 μm² per μm³ by 5 eV. The sphere's plasmon needs ε₁ near −3.5 and a small ε₂.", "From 1.11 eV to 1.80 eV, ε₁ is negative for one polarisation and positive for another, and that is the widest of several such stretches. But to count as hyperbolic it has to be larger in size than ε₂ in both, and no such range is 0.05 eV wide. Within that stretch it comes nearest at 1.52 eV, where ε is −2.7 + 26i across c and 3.9 + 27i along c."]}, "run_times": {"this_property": ["r²SCAN single point with independent-particle optics (28 atoms, 5×5×5 k-mesh, 419 bands, k·p interpolation between the k-points): 2.3 min on 16 vCPUs (Intel Xeon)."]}}